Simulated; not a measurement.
{"formula": "NaTiCl2F2", "space_group": "C2/c", "property": "electric field gradients and quadrupole couplings", "method": {"name": "r²SCAN+U (U = 1.4 eV on Ti)", "program": "dft", "known_error": "In our tests on 74 crystals, none a known magnet or with a U, 83 quadrupole couplings lay typically 10% from the measured ones, but small ones can be far off, and in four salts with nearly degenerate d orbitals Fe's Mössbauer splittings were mostly 1.6 to 3 times too large."}, "notes": ["The gradients are for atoms at rest. Vzz is the tensor's principal value of largest size. A coupling is the size of eQVzz/h, for the isotope's tabulated quadrupole moment Q (Stone, IAEA, INDC(NDS)-0833, 2021).", "The gradients are those of the magnetic state, whose order, uneven filling of the orbitals or slight distortion can give a site a gradient or an asymmetry that the structure's symmetry forbids. Where it makes a site's atoms differ, the largest is given. An NQR line leaves out the hyperfine field of that order, which would split it.", "The remaining notes are on the crystal's structure and ground state.", "In our tests on five chlorides and bromides, the gap in r²SCAN with a U was up to 1.5 eV too narrow. We have tested no fluoride, whose gap may be several eV too narrow.", "r²SCAN+U can choose the wrong magnetic order, or give one to a crystal that really has none.", "A U can give moments to a compound with one d electron that really has none, as it does the metal SrVO₃, and VO₂, whose ions really pair."], "caution": "Some of these results are doubtful; see the notes after them.", "structure": {"cell": {"a": 11.839, "b": 5.925, "c": 6.746, "beta": 91.6}, "sites": [["Na", "4e", 0, 0.0893, 0.25], ["Ti", "4c", 0.25, 0.25, 0], ["Cl", "8f", 0.1715, 0.4248, 0.3039], ["F", "8f", 0.11, 0.1026, 0.9711]], "relaxed_in": "r²SCAN+U (U = 1.4 eV on Ti)", "starting_structure": "a calculated one, made by putting other elements into a structure from the Materials Project or the Crystallography Open Database and relaxing it with the learned potential PET-OMat"}, "values": {"sites": {"Na": {"Vzz_1e21_V_per_m2": 0.78, "asymmetry": 0.87, "isotope": "23Na", "quadrupole_coupling_size_MHz": 1.95, "highest_NQR_line_MHz": 1.09}, "Ti": {"Vzz_1e21_V_per_m2": -2.48, "asymmetry": 0.16, "isotope": "49Ti", "quadrupole_coupling_size_MHz": 14.8, "highest_NQR_line_MHz": 3.17}, "Cl": {"Vzz_1e21_V_per_m2": 9.5, "asymmetry": 0.88, "Vzz_axis": "at 23° to its shortest bond (to Ti)", "isotope": "35Cl", "quadrupole_coupling_size_MHz": 18.8, "highest_NQR_line_MHz": 10.5}, "F": {"Vzz_1e21_V_per_m2": 3.3, "asymmetry": 0.67}}}, "ground_state": {"method": "r²SCAN+U", "program": "dft", "energy_above_hull_meV_per_atom": 39, "magnetic_order": "antiferromagnetic", "kind_of_order_is_decided_in_this_method": false}, "notes_on_the_results": {"notes": ["By Löwdin's projections, Cl's p orbital along the axis of Vzz holds 1.75 electrons, and the two across it 1.91 each on average. These counts move charge from anions to cations, so they compare only between sites with like neighbours, and to about 0.03 electron. In our tests an imbalance of under 0.2 electron followed the gradient poorly.", "Where the asymmetry is near 1, Vzz's sign and axis say little.", "The remaining notes are on the crystal's structure and ground state.", "Started from a learned potential's guess instead, DFT relaxes the crystal into another form, with space group C2/c and 17.89 Å³ per atom, which is 13 meV per atom lower, and which the energy above the hull doesn't count.", "The magnetic order is undecided, since the lowest states are too close to rank with confidence.", "The gap depends on the order: in r²SCAN+U and on the same k-points, another state, with a net moment of 1.0 μB per formula unit, has a gap that is 0.19 eV narrower.", "The electrons with a U may settle in several states, and this is the lowest that a search found in this cell."]}, "run_times": {"this_property": ["r²SCAN+U single point with electric field gradients (12 atoms, 192 k-points, spin-polarised): 58 s on 16 vCPUs (Intel Xeon).", "r²SCAN+U single point (12 atoms, 192 k-points, spin-polarised): 52 s on 16 vCPUs (Intel Xeon).", "Together these used 29 vCPU-minutes."]}}